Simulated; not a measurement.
{"formula": "Ba2Ga5Al3", "space_group": "P-4m2", "property": "optical response and colour of a metal", "method": {"name": "r²SCAN", "program": "dft", "known_error": "In our tests on 21 metals, its reflectance near 633 nm missed the measured one by 4 percentage points in the median, but by 19 to 28 in copper, TiN and AuAl₂, and in an earlier test by 38 in VN."}, "notes": ["The spectrum is that of independent particles, without local fields or spin–orbit coupling. The free electrons' damping isn't calculated, but taken as 0.1 eV. The transitions between bands are smeared by 0.1 eV, and their lifetimes, which would smooth peaks and dips, are left out.", "A reflectance is a flat surface's at normal incidence, and the colour is that of its mirror reflection in daylight. They and ε are means over polarisations. The film is free-standing and has that mean ε, and the sunlight is AM1.5G. The sphere is far smaller than the wavelength, and a value for a range is a mean over photon energy.", "The lowest plasmon is taken as the first energy at which ε₁ rises through zero with an ε₂ under 2, or under 5 if that zero is sharp. The strongest peak of energy loss can lie far higher. Over 8 eV ε₁ often grazes zero, so the plasmon can be many eV wide, and another zero could have counted. Its energy hasn't been tested against measurement."], "structure": {"cell": {"a": 4.563, "c": 10.953}, "sites": [["Ba", "2g", 0, 0.5, 0.2446], ["Ga", "1a", 0, 0, 0], ["Ga", "1b", 0.5, 0.5, 0], ["Ga", "1c", 0.5, 0.5, 0.5], ["Ga", "2g", 0, 0.5, 0.872], ["Al", "1d", 0, 0, 0.5], ["Al", "2g", 0, 0.5, 0.6315]], "relaxed_in": "r²SCAN", "starting_structure": "a calculated one from the Alexandria database"}, "values": {"unscreened_plasma_energy_of_free_electrons_eV": 3.92, "least_unscreened_plasma_energy_over_polarisations_eV": 2.19, "polarisation_of_plasmon_and_onset": "across c", "lowest_plasmon_eV": 12.02, "interband_onset_eV": null, "reflectance_percent": {"450 nm": 63, "550 nm": 60, "633 nm": 58, "650 nm": 58}, "permittivity_at_633_nm": {"ε1": 3.2, "ε2": 29}, "interband_ε2": {"0.5 eV": 38, "0.75 eV": 31, "1 eV": 24, "1.25 eV": 22, "1.5 eV": 25, "2 eV": 28, "3 eV": 18, "5 eV": 4.7}, "colour_CIELAB": {"L*": 82, "a*": -1, "b*": -3, "C*": 3}, "sunlight_absorbed_by_an_opaque_piece_percent": 39, "daylight_through_a_10_nm_film_percent": 15, "width_of_hyperbolic_range_eV": 0.0, "absorption_of_a_small_sphere_in_water_um2_per_um3": {"400 to 700 nm": 10, "700 to 1350 nm": 4.7}, "mean_interband_ε2_from_800_to_2500_nm": 27}, "ground_state": {"method": "r²SCAN", "program": "dft", "energy_above_hull_meV_per_atom": 34, "magnetic_order": "none"}, "notes_on_the_results": {"notes": ["The free electrons' plasma energy is 3.92 eV (4.5 across c and 2.2 along c). The plasmon is given for light polarised across c, where the crystal conducts best. That polarisation's ε₁ first rises through zero at 1.43 eV, but with an ε₂ of 23 that is too damped to count as a plasmon. The lowest zero that is sharp, or has little loss, is the plasmon at 12.02 eV.", "Up to 8 eV, the mean ε₂ of the transitions between bands has a local peak of 29 at 2.2 eV. For light polarised across c, the ε₂ of the transitions between bands is already over 1 at 0.3 eV, the lowest energy that is looked at, so no onset is given. A clear window, in which it stays under 1 just above the plasmon, is looked for only where the plasmon lies under 5 eV.", "The absorption of a small sphere of it in water has no strong, clear peak between 0.5 and 5 eV, but rises to 95 μm² per μm³ by 5 eV. The sphere's plasmon needs ε₁ near −3.5 and a small ε₂.", "From 0.51 eV to 1.43 eV, ε₁ is negative for one polarisation and positive for another, and that is the widest of several such stretches. But to count as hyperbolic it has to be larger in size than ε₂ in both, and no such range is 0.05 eV wide. Within that stretch it comes nearest at 0.82 eV, where ε is −32 + 37i across c and 15 + 17i along c.", "The remaining notes are on the crystal's structure and ground state.", "Another structure of this formula, one from Alexandria in space group Ibam, lies 17 meV per atom below the crystal."]}, "run_times": {"this_property": ["r²SCAN single point with independent-particle optics (10 atoms, 256 k-points, 128-point k-mesh for the optics, 123 bands, k·p interpolation between the k-points): 92 s on 4 vCPUs (AMD EPYC)."]}}